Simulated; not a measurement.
{"formula": "Nb2Co2InSb", "space_group": "I-42d", "property": "electronic permittivity and Born charges", "method": {"name": "HSE06 perturbation theory, with the ions held, on the structure from r²SCAN", "program": "dft", "known_error": "In our tests of HSE06 on 19 crystals without moments, the electronic permittivity was typically 2% from the measured one, and at worst 35% too low."}, "notes": ["The indices and the reflectance, at normal incidence, hold well below the gap and above the vibrations, and the polarisability is by Clausius and Mossotti's relation. A single permittivity is a mean over directions, and the single index and the reflectance follow from the mean electronic permittivity. The principal indices are listed lowest first, and the birefringence is their spread.", "Tensors have x along a and y in the plane of a and b, and a Born tensor is that of the atom at its site's listed position, with a row for each direction of the field.", "The structure's stability wasn't tested in HSE06.", "The values leave out spin–orbit coupling.", "The remaining notes are on the crystal's structure and ground state.", "In an intermetallic compound, boride, carbide or silicide of a transition metal, the gap in r²SCAN can be too wide as well as too narrow."], "caution": "Some of these results are doubtful; see the notes after them.", "values": {"electronic_permittivity": 21.1, "refractive_index": 4.6, "principal_refractive_indices": [4.586, 4.603, 4.603], "birefringence": 0.017, "reflectance_below_the_gap": 0.413, "electronic_polarisability_Å3_per_formula_unit": 21.6, "electronic_permittivity_tensor": [[21.2, 0, 0], [0, 21.2, 0], [0, 0, 21.0]], "born_charges_e": [{"site": "Nb", "mean": 4.3, "tensor": [[4.42, 0.33, 0], [0.45, 4.21, 0], [0, 0, 4.27]]}, {"site": "Co", "mean": -5.82, "tensor": [[-5.82, 0, 0], [0, -5.82, 0.08], [0, -0.27, -5.81]]}, {"site": "In", "mean": 0.99, "tensor": [[1.02, 0.07, 0], [-0.07, 1.02, 0], [0, 0, 0.93]]}, {"site": "Sb", "mean": 2.04, "tensor": [[1.99, -0.16, 0], [0.16, 1.99, 0], [0, 0, 2.15]]}]}, "structure": {"cell": {"a": 5.924, "c": 11.856}, "sites": [["Nb", "8c", 0, 0, 0.2473], ["Co", "8d", 0.2622, 0.25, 0.125], ["In", "4a", 0, 0, 0], ["Sb", "4b", 0, 0, 0.5]], "relaxed_in": "r²SCAN", "starting_structure": "a calculated one from the Open Quantum Materials Database"}, "ground_state": {"method": "r²SCAN", "program": "dft", "energy_above_hull_meV_per_atom": 0, "magnetic_order": "none"}, "notes_on_the_results": {"notes": ["Those differ slightly, which adds to the error of any difference between the runs, and can by itself fail a check.", "The field's k-mesh was a little too coarse. So HSE06's response is corrected by two thirds of the change that r²SCAN shows from that mesh to a converged one, since HSE06's electronic permittivity changed by about that share in our tests. Uncorrected, the mean electronic permittivity is 20.48.", "Where the gap without exact exchange is narrow or closed, as it is here, HSE06's electronic permittivity can be far off."]}, "run_times": {"this_property": ["HSE06 single point (12 atoms, 36 k-points): 26 s on 16 vCPUs (AMD EPYC).", "HSE06 DFPT permittivity and Born charges with their ground state (12 atoms, 36 k-points): 21 min on 16 vCPUs (AMD EPYC).", "r²SCAN DFPT permittivity and Born charges with their ground state (12 atoms, 36 k-points): 5.2 min on 4 vCPUs (AMD EPYC).", "r²SCAN DFPT permittivity and Born charges with their ground state (12 atoms, 147 k-points, further k-points of its own for the field's response): 38 s on 16 vCPUs (AMD EPYC).", "Together these used 6.3 vCPU-hours."]}}